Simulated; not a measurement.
{"formula": "Sr2ZrO4", "space_group": "I4/mmm", "property": "Seebeck coefficient against doping and temperature", "of": {"carriers": "electrons"}, "method": {"name": "Boltzmann equation at a constant relaxation time, on r²SCAN's bands with spin–orbit coupling", "program": "The DFT code and BoltzTraP2 26.3.1", "known_error": "In our only tests with gaps over 1 eV in r²SCAN, on three oxides and TiCoSb, whose gaps reach 2.2 eV, it fell short of all 14 measured coefficients, typically by a third."}, "notes": ["BoltzTraP2 interpolated the bands from 186 k-points that symmetry leaves distinct, and misses further points near the edges by about 1 meV.", "Each mass is that of one parabolic band with as many electrons and the same conductivity or Seebeck coefficient.", "While one sign of carrier conducts, the coefficient depends on how the relaxation time changes with energy, and not on its length. The second set of values has scattering in proportion to the density of states, which in doped crystals missed measurements by more, nearly always falling short, and sometimes had the wrong sign.", "The highest power factor is sought among the dopings of 10¹⁷ to 10²¹ per cm³ that give the coefficient the carriers' own sign, and leave the Fermi level within 0.5 eV of the gap.", "Doping only moves the Fermi level in the static crystal's bands, which is crude at 10²¹ per cm³. Phonon drag and polarons are left out, and whether the crystal can be so doped or so heated isn't calculated.", "The remaining notes are on the crystal's structure and ground state.", "The gap in r²SCAN is typically 20 to 30% too narrow, by our tests."], "caution": "Some of these results are doubtful; see the notes after them.", "structure": {"cell": {"a": 4.12, "c": 12.752}, "sites": [["Sr", "4e", 0, 0, 0.3528], ["Zr", "2a", 0, 0, 0], ["O", "4c", 0, 0.5, 0], ["O", "4e", 0, 0, 0.1653]], "relaxed_in": "r²SCAN", "starting_structure": "a calculated one from the Materials Project"}, "values": {"net_doping_per_cm3": [1e+18, 1e+19, 1e+20, 1e+21], "seebeck_coefficient_microvolt_per_K": {"300 K": [-521, -324, -134, -18], "600 K": [-587, -388, -192, -37], "900 K": [-623, -425, -227, -55]}, "seebeck_coefficient_with_scattering_by_density_of_states_microvolt_per_K": {"300 K": [-493, -299, -126, -16], "600 K": [-575, -377, -184, -31], "900 K": [-613, -415, -219, -44]}, "seebeck_coefficient_by_axis_microvolt_per_K": {"a": {"300 K": [-522, -324, -134, -18], "600 K": [-587, -389, -192, -37], "900 K": [-623, -425, -227, -54]}, "c": {"300 K": [-443, -245, -56, -7], "600 K": [-504, -306, -110, -98], "900 K": [-555, -362, -175, -422]}}, "conductivity_over_relaxation_time_1e18_per_ohm_m_s": {"300 K": [0.05, 0.5, 4.9, 43], "600 K": [0.049, 0.49, 4.8, 43], "900 K": [0.048, 0.48, 4.7, 42]}, "conductivity_over_relaxation_time_by_axis_1e18_per_ohm_m_s": {"a": {"300 K": [0.074, 0.74, 7.4, 65], "600 K": [0.073, 0.73, 7.2, 64], "900 K": [0.071, 0.71, 7.1, 64]}, "c": {"300 K": [0.00066, 0.0062, 0.034, 0.05], "600 K": [0.00034, 0.0032, 0.023, 0.056], "900 K": [0.00023, 0.0022, 0.018, 0.16]}}, "fermi_level_above_the_conduction_band_bottom_eV": {"300 K": [-0.09, -0.03, 0.05, 0.39], "600 K": [-0.24, -0.12, 0.02, 0.39], "900 K": [-0.39, -0.21, -0.02, 0.39]}, "conductivity_mass_in_electron_masses": {"300 K": [0.56, 0.57, 0.57, 0.65], "600 K": [0.58, 0.58, 0.59, 0.66], "900 K": [0.59, 0.59, 0.6, 0.66]}, "seebeck_mass_in_electron_masses": {"300 K": [1.2, 1.2, 1.1, 0.61], "600 K": [1.0, 1.0, 0.96, 0.61], "900 K": [0.91, 0.91, 0.87, 0.62]}, "highest_power_factor_over_relaxation_time_1e10_W_per_m_K2_s": {"300 K": 9.1, "600 K": 18, "900 K": 27}, "doping_at_that_power_factor_per_cm3": {"300 K": 7e+19, "600 K": 1e+20, "900 K": 2e+20}, "seebeck_coefficient_at_that_power_factor_microvolt_per_K": {"300 K": -161, "600 K": -166, "900 K": -169}, "gap_of_these_bands_eV": 3.77}, "ground_state": {"method": "r²SCAN", "program": "dft", "energy_above_hull_meV_per_atom": 34, "magnetic_order": "none"}, "notes_on_the_results": {"notes": ["The bands have a gap of 3.77 eV, against a gap of 3.77 eV without spin–orbit coupling.", "Within 0.3 eV of their bottom, the conduction bands have minima at Γ (one valley).", "The values without an axis are for grains of all orientations side by side. It can conduct under 5% as well along c as it does at best, so the coefficient there is of little use.", "The remaining notes are on the crystal's structure and ground state.", "Another structure of this formula, one built by analogy in space group P4_2/ncm, lies 20 meV per atom below the crystal."]}, "run_times": {"this_property": ["r²SCAN+SOC single point with band energies, 3 runs (7 atoms, 100 k-points): from 8 s (bands at 48 k-points) to 9 s (bands at 71 k-points) on 16 vCPUs (AMD EPYC), summing to 26 s.", "BoltzTraP2, band interpolation and Boltzmann transport (7 atoms, 11 bands, 186 irreducible k-points): 6 s on 4 vCPUs (Intel Xeon).", "BoltzTraP2, band interpolation and search for valleys (7 atoms, 11 bands, 186 irreducible k-points): 4 s on 4 vCPUs (Intel Xeon).", "Together these used 7.6 vCPU-minutes."]}}